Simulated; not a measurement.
{"formula": "Ni6RhGe", "space_group": "C2/m", "property": "Bader charges", "method": {"name": "r²SCAN, with Bader's analysis of the density", "program": "our DFT code", "known_error": "In our tests on over 100 crystals, our DFT code's and VASP's mean charges of an element differed by 0.01 e in the median, and by about 0.3 e at most, in perchlorates, where our DFT code's match a calculation with all the electrons."}, "notes": ["Sites are numbered by element in the order of the structure's list, and are given only where an element's atoms differ by 0.05 e or more.", "A Bader charge is not an oxidation state: in a salt it's usually smaller, and in an alloy it also counts how the atoms share the space.", "Our own script averages the atoms' charges, and gives any maximum of the density on a bond between two like atoms of a non-metal or metalloid to those atoms.", "Electrons between the atoms, as in an electride, count as an atom's unless the density has a maximum there.", "The remaining notes are on the crystal's structure and ground state.", "r²SCAN can give a metal moments that are too large, or that the real one lacks, and can choose the wrong order."], "caution": "The crystal's structure or ground state is in some doubt; see the notes after the results.", "values": {"mean_charges_e": {"Ni": 0.02, "Rh": -0.3, "Ge": 0.15}, "charges_of_unlike_sites_e": {"Ni1": 0.06, "Ni2": 0.0, "Ni3": 0.02}, "mean_basin_volumes_Å3": {"Ni": 10.5, "Rh": 14.3, "Ge": 12.6}}, "structure": {"cell": {"a": 7.983, "b": 3.569, "c": 7.059, "beta": 116.29}, "sites": [["Ni", "4i", 0.2477, 0, 0.8707], ["Ni", "4i", 0.2491, 0, 0.3771], ["Ni", "4i", 0.498, 0, 0.2522], ["Rh", "2a", 0, 0, 0], ["Ge", "2c", 0, 0, 0.5]], "relaxed_in": "r²SCAN", "starting_structure": "a calculated one from the Alexandria database"}, "ground_state": {"method": "r²SCAN", "program": "our DFT code", "energy_above_hull_meV_per_atom": 81, "magnetic_order": "ferromagnetic"}, "notes_on_the_results": {"notes": ["The remaining notes are on the crystal's structure and ground state.", "The ground state leaves out spin–orbit coupling, which is strong on Rh, and can change or remove the moments, and with them the order and any gap."]}, "run_times": {"this_property": ["Our DFT code, r²SCAN single point with Bader charges (8 atoms, 1,176 k-points, spin-polarised): 63 s on 16 vCPUs (AMD EPYC)."]}}